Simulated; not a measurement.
{"formula": "K4Na2AsP", "space_group": "P-6m2", "property": "band gap", "method": {"name": "HSE06, without phonons or spin–orbit coupling, but for the values that name the coupling", "program": "dft", "known_error": "In our tests on 27 semiconductors to which it gave under 1 eV, HSE06 missed the measured gap by 0.2 eV on average."}, "notes": ["In our tests on 16 gaps under 4 eV, HSE06 with the coupling was 0.2 eV narrower than measured on average, and it can be 1 eV narrower in an ionic crystal."], "structure": {"cell": {"a": 5.241, "c": 10.325}, "sites": [["K", "2g", 0, 0, 0.3378], ["K", "2h", "1/3", "2/3", 0.1674], ["Na", "1e", "2/3", "1/3", 0], ["Na", "1f", "2/3", "1/3", 0.5], ["As", "1a", 0, 0, 0], ["P", "1d", "1/3", "2/3", 0.5]], "relaxed_in": "r²SCAN+rVV10", "starting_structure": "a calculated one from the Open Quantum Materials Database"}, "values": {"band_gap_eV": 0.89, "gap_type": "direct", "valence_top_at": "Γ", "conduction_bottom_at": "Γ", "least_direct_gap_eV": 0.89, "band_gap_with_spin_orbit_eV": 0.83}, "ground_state": {"method": "r²SCAN+rVV10", "program": "dft", "energy_above_hull_meV_per_atom": 1, "band_gap_eV": 0.7, "magnetic_order": "none"}, "notes_on_the_results": {"notes": ["The gap with spin–orbit coupling is HSE06's, less the 0.06 eV that the coupling takes from the gap in r²SCAN on this structure."]}, "run_times": {"this_property": ["HSE06 single point with band energies (8 atoms, 75 k-points, bands at 6 k-points): 14 s on 16 vCPUs (AMD EPYC).", "r²SCAN single point, 2 runs (8 atoms): 7 s (75 k-points) and 13 s (196 k-points) on 4 vCPUs (Intel Xeon).", "r²SCAN single point with band energies, 2 runs (8 atoms, 108 k-points): 7 s (bands at 3 k-points) and 13 s (bands at 64 k-points) on 4 vCPUs (AMD EPYC).", "r²SCAN+SOC single point with band energies (8 atoms, 75 k-points, with a search for the band edges over many further k-points): 10 s on 16 vCPUs (AMD EPYC).", "Together these used 9.1 vCPU-minutes.", "Of these, the runs added for a study of the band edges with spin–orbit coupling (methods run: r²SCAN, r²SCAN+SOC) used 5.3 vCPU-minutes.", "A calculation may also rest on runs that weren't added for it."]}}